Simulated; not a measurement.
{"formula": "Y2ZnGa", "space_group": "Fm-3m", "property": "plasma frequency and Fermi velocity", "method": {"name": "r²SCAN", "program": "The DFT code and BoltzTraP2 26.3.1", "known_error": "In our tests on 28 metals, its plasma frequencies missed the measured ones by 13% in the median and were mostly too high, most of all in the magnets Fe and FeSn, at 1.7 and 2.6 times the measured."}, "notes": ["BoltzTraP2 interpolated the bands from 195 irreducible k-points. The sums over the Fermi surface are at 300 K, without spin–orbit coupling. The plasma frequency is Drude's, unscreened. All electrons are taken to have one mean free path λ, which isn't calculated. Correlations that make electrons heavier are left out."], "structure": {"cell": {"a": 7.124}, "sites": [["Y", "8c", 0.25, 0.25, 0.25], ["Zn", "4a", 0, 0, 0], ["Ga", "4b", 0.5, 0.5, 0.5]], "relaxed_in": "r²SCAN", "starting_structure": "a calculated one from the Materials Project"}, "values": {"plasma_frequency_eV": 3.52, "rms_fermi_velocity_1e5_m_per_s": 4.1, "resistivity_times_mean_free_path_1e-16_ohm_m2": 17.5}, "ground_state": {"method": "r²SCAN", "program": "dft", "energy_above_hull_meV_per_atom": 30, "magnetic_order": "none"}, "notes_on_the_results": {"notes": ["On their own k-mesh, these sums have 0.64 states per eV and atom at the Fermi level."]}, "run_times": {"this_property": ["r²SCAN single point with band energies, 5 runs (4 atoms, 8×8×8 k-mesh): from 6 s (bands at 35 k-points) to 11 s (bands at 320 k-points) on 4 vCPUs (AMD EPYC), summing to 43 s.", "BoltzTraP2, band interpolation and Boltzmann transport, 3 runs (4 atoms, 3 bands): from 9 s (35 irreducible k-points) to 10 s (195 irreducible k-points) on 4 vCPUs (AMD EPYC), summing to 28 s.", "Together these used 4.7 vCPU-minutes."]}}